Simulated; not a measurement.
{"formula": "MgGeN2", "space_group": "Pna2_1", "property": "barrier to an ion's migration", "of": {"ion": "Mg", "charge": 2, "mechanism": "vacancy", "path": "the easiest"}, "method": {"name": "HSE06 in a supercell, on paths from nudged elastic bands in the learned potential PET-MAD", "program": "The DFT code, with UPET 0.3.1 and ASE 3.30 for the paths", "known_error": "In our tests on 21 barriers of charged defects in insulators, nearly all of them vacancies, HSE06 missed the measured one by 0.16 eV on average and was too low in 17, where r²SCAN missed by 0.13 eV."}, "notes": ["The barrier is the least energy, above the lowest form of one isolated vacancy, at which the hops that were found join into an endless path. The energy to make the vacancy, its binding to other defects, and zero-point motion are left out.", "The supercell has 64 atoms and repeats every 10.0 Å, with the crystal's lattice held. The vacancy is made by removing Mg²⁺, against a uniform background charge, so no polaron goes with it. The lattice is r²SCAN's, and HSE06's own could give another barrier. The potential has no notion of charge, so its own energies may be those of another charge.", "The potential's own values and the size corrections come from structures that the learned potential PET-MAD relaxed and DFT didn't. The potential was trained on r²SCAN, and has no notion of charge.", "Each energy has its own size correction, for the strain between the defect and its periodic copies, which the potential finds in a cell of 256 atoms. By a sum over point charges, the charge's interaction with its copies makes the barrier too high by about 0.7 eV divided by the static permittivity, which wasn't calculated.", "HSE06 samples the supercell's whole zone with one special k-point.", "Fixed settings of the search for hops, unless a run says otherwise: BFGS relaxes the defect's forms to 0.015 eV/Å or for 150 steps, whichever comes first. A band starts with 5 to 9 images between its ends, and has springs of 1 eV/Å² and the improved tangent. FIRE moves it to 0.3 eV/Å or for 25 steps, and then, with its top image climbing and looser limits for the others, to 0.04 eV/Å or for 80 steps. A band that passes a resting place is split there. A top image that hasn't settled is then moved on its own, by BFGS. A hop is given up if its ends relax to other places, if over 0.12 eV/Å is left on its top image, or if an atom jumps over 2.2 Å between images. In a larger cell BFGS relaxes each form and saddle to 0.01 eV/Å or for 110 steps, with a saddle kept from moving along its band. Any band still running 120 minutes into the search is stopped, and so is any relaxation at 180 minutes.", "Fixed settings of DFT's correction of a hop: it takes up to 10 quasi-Newton steps, which start from the potential's force constants and move no atom over 0.2 Å. They end once the next is predicted to change the energy by under 0.02 eV, or 0.06 after the last that is allowed, and that change is added. A saddle whose first forces reach 0.15 eV/Å (rms) is also tested by a step off it, if any step is left. HSE06 takes its own such steps after the semilocal functional's, from that one's geometry and force constants wherever it has settled the cell.", "The remaining notes are on the crystal's structure and ground state.", "The gap in r²SCAN is typically 20 to 30% too narrow, by our tests."], "caution": "Some of these results are doubtful; see the notes after them.", "values": {"barrier_eV": 0.87, "path_crosses_the_crystal": "along a", "hops_calculated_in_DFT": [{"between": "two Mg sites", "length_Å": 3.22, "direction": "along ⟨210⟩", "saddle_above_the_lowest_form_eV": 0.87}], "neighbours_of_the_moving_ion": {"at_the_limiting_saddle": "3 N at 1.95 to 2.13 Å and 3 Ge at 2.68 to 3.04 Å", "nearest_other_atom_there": "N at 2.69 Å", "nearest_N_there_had_they_not_moved": "1.81 to 2.18 Å", "nearest_N_when_it_is_on_its_lattice_site": "4 at 2.07 to 2.11 Å"}, "size_correction_in_the_barrier_eV": -0.04, "by_the_learned_potential_alone": {"barrier_eV": 0.83, "energies_along_the_limiting_hop_without_size_correction_eV": [0.0, 0.54, 0.84, 0.83, 0.87, 0.47, 0.01], "limiting_hop_bows_by_Å": 0.5}}, "structure": {"cell": {"a": 5.497, "b": 6.606, "c": 5.171}, "sites": [["Mg", "4a", 0.0849, 0.1234, 0], ["Ge", "4a", 0.0736, 0.6258, 0.0078], ["N", "4a", 0.0598, 0.6066, 0.3673], ["N", "4a", 0.1006, 0.1439, 0.406]], "relaxed_in": "r²SCAN", "starting_structure": "a calculated one from the Materials Project"}, "ground_state": {"method": "r²SCAN", "program": "dft", "energy_above_hull_meV_per_atom": 0, "magnetic_order": "none"}, "notes_on_the_results": {"notes": ["For comparison, r²SCAN by the DFT code puts the limiting saddle 0.85 eV above the same form of the vacancy, with the same correction for the cell's size, where HSE06 has 0.87.", "On the vacancy and the saddle as r²SCAN had relaxed them, HSE06 found forces of 0.07 and 0.07 eV/Å (rms), so small that the gain from relaxing was only estimated.", "HSE06's barrier was sought only for the easiest path. In the semilocal functional, the easiest path takes 0.85 eV, and joining hops into one network in all three directions takes 1.37 eV, by a calculation that rests partly on structures which only the potential relaxed.", "In the supercell the potential has 0.87 eV for the saddle that limits its own easiest path, and on the same structures, with no atom moved, a second potential, PET-OMat, has 0.89 eV.", "The search follows a limited number of forms and hops, and can miss a lower path. Of 4 candidate hops, 2 were followed to a saddle.", "The remaining notes are on the crystal's structure and ground state.", "An estimate puts this formula's other structure higher. It rests on a stored DFT result in the DFT code's r²SCAN+rVV10, shifted by a fit to the scale of the DFT code's r²SCAN. Only the shift depends on a structure that a learned potential relaxed."]}, "run_times": {"this_property": ["HSE06 single point, 3 runs: from 27 s (63 atoms, 1 k-point, charged cell) to 32 s (16 atoms, 3×3×3 k-mesh) on 16 vCPUs, summing to 88 s.", "r²SCAN single point, 5 runs: from 6 s (16 atoms, 3×3×3 k-mesh) to 11 s (63 atoms, 1 k-point, charged cell) on 4 vCPUs (AMD EPYC), summing to 48 s.", "The learned potential PET-MAD, relaxations and nudged elastic bands for a vacancy's hops (63 atoms, at least 2 paths, minima and saddles relaxed again with 255 atoms): 2.7 min on 16 vCPUs (AMD EPYC).", "The learned potential PET-MAD, finite-difference Hessian to precondition DFT's steps, 2 runs (63 atoms): 39 to 40 s each on 4 vCPUs (AMD EPYC).", "Together these used 76 vCPU-minutes."]}}